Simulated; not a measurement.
{"formula": "UTeS", "space_group": "Pnma", "property": "altermagnetism and spin splitting", "method": {"name": "r²SCAN", "program": "dft", "known_error": "Its classing of a given order agreed with a second analysis for all 137 antiferromagnets in our tests, so it is as sure as the calculated order and structure."}, "notes": ["The values leave out spin–orbit coupling.", "The remaining notes are on the crystal's structure and ground state.", "A partly filled 5f shell has several states in r²SCAN, and a calculation can end in one that is up to 0.1 eV per atom above the lowest, with another gap and another ranking of the magnetic orders. In our tests, r²SCAN's volumes for metals with moments on uranium ran from 4% too small to 7% too large.", "The moments on uranium are the spins alone, without the orbital moment, which opposes the spin and is usually as large or larger. The real moments on uranium, and their order, may be quite different, and in many such metals they vanish.", "DFT can miss strong correlation in the 5f bands of uranium, so the real states at the Fermi level may be quite different.", "r²SCAN can give a metal moments that are too large, or that the real one lacks, and can choose the wrong order."], "caution": "The crystal's structure or ground state is in some doubt; see the notes after the results.", "structure": {"cell": {"a": 7.762, "b": 4.313, "c": 8.959}, "sites": [["U", "4c", 0.209, 0.25, 0.1217], ["Te", "4c", 0.4727, 0.25, 0.8377], ["S", "4c", 0.3533, 0.25, 0.4323]], "relaxed_in": "r²SCAN", "starting_structure": "a calculated one from the Materials Project"}, "values": {"is_altermagnet": false, "largest_spin_moment_within_a_sphere_μB": 1.99, "best_other_order_less_best_altermagnet_meV_per_magnetic_atom": -8.0}, "ground_state": {"method": "r²SCAN", "program": "dft", "energy_above_hull_meV_per_atom": 0, "magnetic_order": "antiferromagnetic"}, "notes_on_the_results": {"notes": ["In the calculated order, spins are parallel out to 4.31 Å, and opposed in all of the U–U pairs at 4.46 Å and in none at 4.51 Å. The real crystal's pattern can be another.", "It isn't an altermagnet, since an inversion takes one spin's atoms to the other's, which makes the two spins' bands the same at every k-point. Of the orders that were searched, the best altermagnet lies 8 meV per U higher. That compares the best order of each sort on the structure and k-points of the search's rougher runs, and so leaves out what each gains by relaxing.", "The remaining notes are on the crystal's structure and ground state.", "The ground state's bands, in r²SCAN, touch or overlap only slightly, and that functional can close a real gap.", "Spin–orbit coupling takes the ground state's density of states at the Fermi level from 0.14 to 0.29 per eV per atom."]}}